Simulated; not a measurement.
{"formula": "TiTaMnRu", "space_group": "P4mm", "property": "plasma frequency and Fermi velocity", "method": {"name": "r²SCAN", "program": "The DFT code and BoltzTraP2 26.3.1", "known_error": "In our tests on 28 metals, its plasma frequencies missed the measured ones by 13% in the median and were mostly too high, most of all in the magnets Fe and FeSn, at 1.7 and 2.6 times the measured."}, "notes": ["BoltzTraP2 interpolated the bands from 2024 irreducible k-points. The sums over the Fermi surface are at 300 K, without spin–orbit coupling. The plasma frequency is Drude's, unscreened. All electrons are taken to have one mean free path λ, which isn't calculated. Correlations that make electrons heavier are left out."], "structure": {"cell": {"a": 3.06, "c": 6.122}, "sites": [["Ti", "1a", 0, 0, 0], ["Ta", "1a", 0, 0, 0.481], ["Mn", "1b", 0.5, 0.5, 0.2408], ["Ru", "1b", 0.5, 0.5, 0.7456]], "relaxed_in": "r²SCAN", "starting_structure": "a calculated one from the Alexandria database"}, "values": {"plasma_frequency_eV": 3.66, "rms_fermi_velocity_1e5_m_per_s": 5.72, "resistivity_times_mean_free_path_1e-16_ohm_m2": 23.3, "lowest_plasma_frequency_eV": 3.28, "highest_plasma_frequency_eV": 3.83, "resistivity_times_mean_free_path_along_best_axis_1e-16_ohm_m2": 21.7, "resistivity_times_mean_free_path_along_worst_axis_1e-16_ohm_m2": 27.4}, "ground_state": {"method": "r²SCAN", "program": "dft", "energy_above_hull_meV_per_atom": 41, "magnetic_order": "none"}, "notes_on_the_results": {"notes": ["The plasma frequency is 3.83 eV in the ab plane and 3.28 along c, with a root mean square of 3.66. On their own k-mesh, these sums have 0.22 states per eV and atom at the Fermi level.", "The resistivity times λ is 21.7 × 10⁻¹⁶ Ω m² in the ab plane and 27.4 along c, with a harmonic mean of 23.3."]}, "run_times": {"this_property": ["r²SCAN single point with band energies, 6 runs (4 atoms, 810 k-points): from 7 s (bands at 126 k-points) to 12 s (bands at 320 k-points) on 4 vCPUs (AMD EPYC), summing to 58 s.", "r²SCAN single point with band energies (4 atoms, 810 k-points, bands at 2,024 k-points): 8 s on 16 vCPUs (AMD EPYC).", "BoltzTraP2, band interpolation and Boltzmann transport, 4 runs (4 atoms, 3 bands): from 5 s (126 irreducible k-points) to 40 s (2,024 irreducible k-points) on 4 vCPUs (AMD EPYC), summing to 60 s.", "Together these used 10 vCPU-minutes."]}}